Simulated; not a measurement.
{"formula": "WMoSe4", "space_group": "P-6m2", "property": "band gap under pressure", "method": {"name": "r²SCAN+rVV10, from cells of slightly less and more volume with the shape and atoms relaxed, at 0 K", "program": "dft", "known_error": "In our tests of r²SCAN on nine mostly stiff crystals without moments, the gap's dE/d ln V was on average 1.0 eV from the measured one and its dE/dP 7 meV per GPa, though a soft crystal's error per GPa can be many times that."}, "notes": ["Its molecules, chains or layers are only weakly bound to one another, so the modulus, and any slope per GPa, is rough.", "The slopes leave out spin–orbit coupling, which can change them."], "caution": "The crystal's structure or ground state is in some doubt; see the notes after the results.", "structure": {"cell": {"a": 3.302, "c": 13.122}, "sites": [["W", "1a", 0, 0, 0], ["Mo", "1d", "1/3", "2/3", 0.5], ["Se", "2g", 0, 0, 0.3736], ["Se", "2h", "1/3", "2/3", 0.1269]], "relaxed_in": "r²SCAN+rVV10", "starting_structure": "a calculated one from the Alexandria database"}, "values": {"gap_slope_with_pressure_meV_per_GPa": -86.7, "gap_slope_with_log_volume_eV": 3.38, "least_direct_gap_slope_with_log_volume_eV": -1.01, "hydrostatic_bulk_modulus_GPa": 38.9}, "ground_state": {"method": "r²SCAN+rVV10", "program": "dft", "energy_above_hull_meV_per_atom": 1, "band_gap_eV": 1.02, "band_gap_with_spin_orbit_eV": 0.96, "magnetic_order": "none"}, "notes_on_the_results": {"notes": ["With 2% less and more volume (steps of 0.02 in ln V), and the shape and atoms relaxed, the pressure changes by +0.88 and −0.67 GPa, which is a bulk modulus of 38.9 GPa. Each 1% of volume changes a by 0.12% and c by 0.76%.", "The r²SCAN+rVV10 gap changes by −70 meV when squeezed and by +65 meV when stretched, so dE/d ln V is 3.38 eV and dE/dP is −86.7 meV per GPa.", "The least direct gap changes by +19 meV when squeezed and by −21 meV when stretched, so its dE/d ln V is −1.01 eV and its dE/dP is 25.8 meV per GPa.", "The remaining notes are on the crystal's structure and ground state.", "At its size, the gap in r²SCAN+rVV10 is typically 20 to 40% too narrow, by our tests, and can be under half the real one."]}, "run_times": {"this_property": ["r²SCAN+rVV10 relaxation in a fixed cell, 5 runs (6 atoms, 363 k-points): from 11 s (1 step) to 23 s (3 steps) on 4 vCPUs (AMD EPYC), summing to 90 s.", "r²SCAN+rVV10 single point with band energies, 3 runs (6 atoms, bands at 46 k-points): from 8 s (98 k-points) to 12 s (300 k-points) on 4 vCPUs (AMD EPYC), summing to 29 s.", "Together these used 7.9 vCPU-minutes."]}}